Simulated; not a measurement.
{"property": "capture of carriers at a defect's level", "host": "zinc-blende GaP", "formula": "GaP", "space_group": "F-43m", "defect": "Mo on a site of Ga", "symbol": "Mo_Ga", "level": "(0/-1)", "series": ["Capture at the levels of Mo_Ga in zinc-blende GaP", "Capture at the (0/-1) level of Mo_Ga in zinc-blende GaP, alone and with a neighbouring defect", "Capture at the (0/-1) level of defects on a site of Ga in zinc-blende GaP", "Capture at the (0/-1) level of Mo on a cation's site, in several hosts"], "method": "Every value is calculated by DFT, and not measured, in our plane-wave PAW DFT code. Each is under its method's name: the screened hybrid HSE06; DD-r²SCAN, which is r²SCAN with a share of 1/ε∞ = 0.107 of unscreened exact exchange; the middle-range hybrid HISS; or plain r²SCAN, whose gap is too narrow. The cell has 216 sites, on r²SCAN's lattice, with one mean-value k-point and smooth cutoffs centred on 300 eV (HSE06 and HISS) and 450 eV (DD-r²SCAN and r²SCAN). Each charge's start came from a search of many sites, shapes and spins in r²SCAN and HSE06. HSE06 relaxed those starts. To find two states that a downhill path joins, one charge's structure is then given the other charge and relaxed. Each method relaxed both states at those spins, and followed each along the line through the minima, with closed shells kept unpolarised. Lower electronic states were searched for at both minima's structures, and not at the other points. The points take a looser SCF tolerance than the default, which moved a test's energy by under 0.2 meV. Where the carrier leaves its orbital on the defect, the difference of the two curves is extended as a straight line. Levels have Kumagai and Oba's correction (Phys. Rev. B 89, 195205), and count from that method's own band edges. The ions beyond the cell are added, as a second vibration that a point charge displaces, to the relaxation energies, Huang–Rhys factors, light, barriers and cross-sections. Cross-sections follow Alkauskas, Yan and Van de Walle (Phys. Rev. B 90, 075202), on each method's anharmonic curves. All take HSE06's electron–phonon coupling with the bands within 26 meV of the edge, uncorrected for the cell's charge, and a point charge's Sommerfeld factor at HSE06's harmonic mean mass. That analysis is by our own code. There is no spin–orbit coupling, dispersion term, vibrational entropy or narrowing of the gap by vibrations.", "lab_check": {"result": "This kind missed most of the marks that were set before it was compared with measurements. Only its levels passed. The figures are HSE06's, mostly for Si, Ge and GaN, and no gate oxide or silicon nitride was checked.", "levels": "Passed in HSE06 and DD-r²SCAN, and missed in the other two. 55 of 57 were found, and missed by 0.13 eV on average (10% of the gap), and by up to 0.67. DD-r²SCAN's missed by 0.13, HISS's by 0.18 and r²SCAN's by 0.28. Differences within a host missed by 0.14 eV, which is 90% of their mean size, though those over 0.2 eV had the right sign in 93% of pairs. The only three in oxides (Ga₂O₃ and ZnO) were all about 0.4 eV too shallow (34 to 71% of their depth). HSE06's gaps of GaN and AlN are 8% too narrow, and the other hybrids' 5 to 16% too wide. Oxides' gaps may be further off.", "relaxation_energies": "Missed. 20 were too large by 0.17 eV on average (53% of the measured mean), as an offset and not a factor, and the other hybrids' were larger still. In GaN about 0.07 eV of that comes from how the measured ones are defined. Changes within a host were good to 28%, and those over 0.1 eV had the right sign in 96% of pairs. Ten phonon energies were 37% too low, largely as they leave out the ions beyond the cell.", "light": "Missed. All 16 energies were too low, by 0.45 eV on average (17%; DD-r²SCAN's missed by 12% and HISS's by 11%) and by up to 1.3 in ZnO, though changes over 0.2 eV within a host all had the right sign. Ten widths in GaN were within 11% on average, but their order was unreliable.", "cross_sections": "Missed badly. 30 of 44 got a value. The 16 that release under three times their relaxation energy were off by a median factor of 10, and by up to 10⁵. The other 14 were off by a median factor of about 6,000, and by up to 10¹⁰ or more, nearly all too low, as were all 7 at attractive centres.", "barriers": "Missed. The cross-sections' own had a value for only 11, which missed by 0.02 eV on average, or as much as their size. Of the 16 classical barriers on the curves, 8 were under 0.1 eV, and the rest were 0.12 to 2.3 eV. So a high barrier or a small cross-section here doesn't show that the real capture is slow."}, "known_error": "A random sample, of 69 levels of 25 defects, was repeated in HSE06 in a cell about twice as large, at one k-point. In gaps over 2 eV the levels moved by 0.3% of the gap on average, the relaxation energies by 1.5% of their mean and the barriers by 5% of theirs. In narrower gaps those were 1.3%, 7% and 27%, the last mostly in a few cases. Cross-sections typically moved under twofold, but at worst by over 10⁵ (in Ge). By the later, fuller set of those repeats, about one in nine distances between the minima, and one in seven Huang–Rhys factors, moved by 10% or more. Searching 26 crossings in all coordinates changed their barriers by about 20% of their mean, and lowered 5 by over 0.1 eV. In a small cell, VASP's HSE06 repeated 172 sums of the two relaxation energies to 0.3% of their mean in the wider gaps, and to 0.5% in the narrower. In one more it ended in another electronic state, and was 55% higher. A barrier that rests on an extended curve is rough. Searching 47 defects again, with three times the random moves, found a state that was over 0.1 eV lower at 5 of their 154 stable charges (3%), all in oxides.", "definitions": "Q is the mass-weighted distance along the straight line from the higher charge's minimum (x = 0) to the lower's (x = 1). A charge's relaxation energy is its energy at the other's structure above its own minimum. Its phonon energy is from the cell's curvature along Q about that minimum, and its Huang–Rhys factor counts the phonons in its relaxation. A barrier on the curves is the least classical energy at which the two states meet, with the carrier at its band's edge. Tunnelling or a crossing off the line can make a real activation energy far lower, and a repulsive centre's field adds to it. Marcus's is (released − λ)²/4λ, for the mean relaxation energy λ, where the two are within twofold. A capture is inverted if it releases more than the final charge's relaxation energy. Light's energies are vertical ones, between the level and that band's edge. They're given where they lie in the gap and both charges keep the carrier on the defect, and don't show that it glows. A width is at half height, for a Gaussian. It takes one vibration along the line for all those in the cell, and so is narrower than they would give wherever soft and stiff ones both take part. A cross-section is for direct capture by many phonons alone, into one final structure, and is the coefficient over √(3kT/m), with the density-of-states mass. It leaves out capture through excited or hydrogen-like states, other vibrations, Auger capture and light, so a real one can be far larger. The carrier is taken to be in its band, though many oxides trap holes by themselves. A host's atom between the sites, with an empty site beside it, has sometimes just swung aside by about 1 Å, with its bonds whole. A small v is a vacancy.", "notes_with_values_in_HSE06_unless_they_name_another_method": ["Some of these results are doubtful; see the notes after them."], "band_gap_eV": {"HSE06": 2.26, "DD-r²SCAN": 2.35, "HISS": 2.54, "r²SCAN": 1.85}, "level_above_valence_band_eV": {"HSE06": 1.45, "DD-r²SCAN": 1.48, "HISS": 1.74, "r²SCAN": 1.14}, "distance_between_the_minima_u½Å": {"HSE06": 0.95, "DD-r²SCAN": 0.95, "HISS": 0.95, "r²SCAN": 0.91}, "longest_move_of_an_atom_Å": {"HSE06": 0.03, "DD-r²SCAN": 0.03, "HISS": 0.03, "r²SCAN": 0.03}, "part_of_each_relaxation_energy_from_ions_beyond_the_cell_eV": 0.02, "states": [{"charge": 0, "net_spin_μB": 1, "structure_in_HSE06": "One Mo lies on a 4-fold site of Ga, with 4 P at 2.36 Å.", "relaxation_energy_eV": {"HSE06": 0.09, "DD-r²SCAN": 0.09, "HISS": 0.09, "r²SCAN": 0.08}, "phonon_energy_meV": {"HSE06": 24, "DD-r²SCAN": 24, "HISS": 25, "r²SCAN": 24}, "Huang_Rhys_factor": {"HSE06": 3.1, "DD-r²SCAN": 3.1, "HISS": 3.2, "r²SCAN": 2.8}}, {"charge": -1, "net_spin_μB": 0, "structure_in_HSE06": "One Mo lies on a 4-fold site of Ga, with 4 P at 2.34 Å.", "relaxation_energy_eV": {"HSE06": 0.09, "DD-r²SCAN": 0.09, "HISS": 0.09, "r²SCAN": 0.08}, "phonon_energy_meV": {"HSE06": 24, "DD-r²SCAN": 24, "HISS": 25, "r²SCAN": 24}, "Huang_Rhys_factor": {"HSE06": 3.1, "DD-r²SCAN": 3.0, "HISS": 3.1, "r²SCAN": 2.8}}], "electron_capture": {"reaction": "Mo_Ga(0) + e⁻ → Mo_Ga(-1)", "centre": "neutral", "energy_released_eV": {"HSE06": 0.8, "DD-r²SCAN": 0.87, "HISS": 0.8, "r²SCAN": 0.7}, "Marcus's_barrier_eV": {"HSE06": 1.5, "DD-r²SCAN": 1.79, "HISS": 1.42, "r²SCAN": 1.22}, "emitted_light_eV": {"HSE06": 0.72, "DD-r²SCAN": 0.79, "HISS": 0.71, "r²SCAN": 0.62}, "its_width_at_0_K_eV": {"HSE06": 0.12, "DD-r²SCAN": 0.12, "HISS": 0.12, "r²SCAN": 0.12}, "absorbed_light_that_frees_the_carrier_eV": {"HSE06": 0.89, "DD-r²SCAN": 0.96, "HISS": 0.89, "r²SCAN": 0.78}, "doubts_on_the_cross_section": "In HSE06 the capture releases over three times its relaxation energy, where one vibration gives far too little, and other routes usually take over.", "direct_multiphonon_cross_section_at_300_K_cm²": {"HSE06": "under 1e-24", "DD-r²SCAN": "under 1e-24", "HISS": "under 1e-24", "r²SCAN": "under 1e-24"}, "in_HSE06": {"coupling_eV_per_u½Å": 0.0039, "coupling_taken_at": "Mo_Ga(-1)", "Sommerfeld_factor_at_300_K": 1.0}}, "hole_capture": {"reaction": "Mo_Ga(-1) + h⁺ → Mo_Ga(0)", "centre": "attractive", "energy_released_eV": {"HSE06": 1.45, "DD-r²SCAN": 1.48, "HISS": 1.74, "r²SCAN": 1.14}, "barrier_rests_on_an_extended_curve_in": "HSE06 and r²SCAN", "barrier_on_the_curves_eV": {"HSE06": "over 2.5", "DD-r²SCAN": "over 2.5", "HISS": "over 2.5", "r²SCAN": "over 2.5"}, "Marcus's_barrier_eV": {"HSE06": "over 2.5", "DD-r²SCAN": "over 2.5", "HISS": "over 2.5", "r²SCAN": "over 2.5"}, "emitted_light_eV": {"HSE06": 1.37, "DD-r²SCAN": 1.4, "HISS": 1.65, "r²SCAN": 1.06}, "its_width_at_0_K_eV": {"HSE06": 0.12, "DD-r²SCAN": 0.12, "HISS": 0.12, "r²SCAN": 0.12}, "absorbed_light_that_frees_the_carrier_eV": {"HSE06": 1.54, "DD-r²SCAN": 1.57, "HISS": 1.83, "r²SCAN": 1.22}, "doubts_on_the_cross_section": "In HSE06 the capture releases over three times its relaxation energy, where one vibration gives far too little, and other routes usually take over. The coupling along the line is very weak, as it is where symmetry forbids it, so other vibrations, or a band just past the edge, may carry the capture. An attractive centre often captures much faster through its hydrogen-like states.", "direct_multiphonon_cross_section_at_300_K_cm²": {"HSE06": "under 1e-24", "DD-r²SCAN": "under 1e-24", "HISS": "under 1e-24", "r²SCAN": "under 1e-24"}, "in_HSE06": {"coupling_eV_per_u½Å": 0.0008, "coupling_taken_at": "Mo_Ga(0)", "Sommerfeld_factor_at_300_K": 6.8}}, "agreement_between_methods": {"the_level_lies": {"in the gap's upper half": "HSE06, DD-r²SCAN, HISS and r²SCAN"}, "the_lower_barrier_on_the_curves_is": {"the electron's": "HSE06, DD-r²SCAN, HISS and r²SCAN"}, "the_electron's_capture_is": {"inverted": "HSE06, DD-r²SCAN, HISS and r²SCAN"}, "the_hole's_capture_is": {"inverted": "HSE06, DD-r²SCAN, HISS and r²SCAN"}, "range_of_λ_among_the_hybrids_as_percent_of_its_mean": 5}, "atoms_in_HSE06": {"orbital_that_takes_the_carrier": "By Löwdin's projections at x = 0.5 and one k-point, which can make like atoms differ, it has 72% on Mo1 (mostly d), and 2% on the half of the atoms that is furthest from the defect.", "bonds_and_near_distances_that_change_most_Å_from_0_to_-1": ["Ga1–P3 2.378 → 2.355", "Ga4–P4 2.378 → 2.354", "Ga3–P2 2.377 → 2.355", "Ga2–P1 2.377 → 2.355", "P3–Mo1 2.357 → 2.336", "P2–Mo1 2.356 → 2.336"], "columns": "atom | place at x = 0, in Å from the defect's middle | move to x = 1, in Å | moments at x = 0 and 1, in μB | Bader charges likewise", "nearest_atoms": ["Mo1 | 0.00 0.00 0.00 | 0.00 0.00 -0.01 | 0.78 0.00 | 0.94 0.80", "P1 | -1.36 -1.36 1.36 | 0.01 0.01 -0.01 | 0.02 0.00 | -0.93 -0.92", "P2 | 1.36 1.36 1.36 | -0.01 -0.01 -0.01 | 0.02 0.00 | -0.93 -0.92", "P3 | 1.36 -1.36 -1.37 | -0.01 0.01 0.02 | 0.02 0.00 | -0.93 -0.92", "P4 | -1.36 1.36 -1.37 | 0.01 -0.01 0.01 | 0.02 0.00 | -0.94 -0.93", "Ga1 | 2.73 -2.73 0.01 | -0.01 0.01 -0.03 | 0.02 0.00 | 0.96 0.94", "Ga2 | -2.73 -2.73 -0.02 | 0.01 0.01 0.03 | 0.02 0.00 | 0.96 0.94", "Ga3 | 2.73 2.73 -0.02 | -0.01 -0.01 0.03 | 0.02 0.00 | 0.96 0.94", "Ga4 | -2.73 2.73 0.01 | 0.01 -0.01 -0.03 | 0.02 0.00 | 0.96 0.94"]}, "curves_in_HSE06": {"columns": "x | Q in u½Å | the cell's energy in eV above its own minimum, of Mo_Ga(0) | of Mo_Ga(-1). Brackets mark a point that the curve leaves out, as one charge's electrons are changing their state there or before it, and a dash one that wasn't obtained.", "points": ["-6.78 | -6.43 | 2.588 | 3.445", "-4.91 | -4.65 | 1.390 | 2.040", "-3.17 | -3.00 | 0.592 | 1.040", "-1.51 | -1.43 | 0.137 | 0.384", "0.00 | 0.00 | 0.000 | 0.062", "0.25 | 0.24 | 0.004 | 0.035", "0.50 | 0.47 | 0.015 | 0.016", "0.75 | 0.71 | 0.035 | 0.004", "1.00 | 0.95 | 0.062 | 0.000", "2.49 | 2.36 | 0.391 | 0.143", "4.05 | 3.84 | 1.047 | 0.606", "5.61 | 5.32 | (2.003) | 1.406", "7.22 | 6.85 | – | 2.605"]}, "host_crystal": {"primitive_cell_Å": ["2.7260 -2.7260 0.0000", "-2.7260 0.0000 -2.7260", "2.7260 2.7260 0.0000"], "supercell_matrix": [[-3, -6, -3], [-3, 0, 3], [-3, 0, -3]], "nearest_image_Å": 16.4, "means_over_directions_in_r²SCAN": {"optical_permittivity": 9.38, "static_permittivity": 11.4, "mean_longitudinal_optical_phonon_meV": 49}, "masses_of_one_band_and_valley_in_HSE06": {"electron": {"density_of_states": 0.38, "harmonic_mean": 0.3}, "hole": {"density_of_states": 0.66, "harmonic_mean": 0.23}}}, "notes_on_the_results": {"notes_with_values_in_HSE06_unless_they_name_another_method": ["In this host bonds that should be equal can come out slightly unequal. "]}, "run_times": ["HSE06 relaxation and search for lower electronic states in our DFT code, 3 runs (216 atoms): 87 to 94 s each on one H100.", "HSE06 in our DFT code: both charges' relaxations, the points of both curves, and the searches for lower electronic states (216 atoms): 468 s on one H100.", "HSE06 relaxation of the perfect supercell, and band edges in the primitive cell, in our DFT code (216 atoms): 12 s on one H100.", "HSE06 electron–phonon couplings with the band edges in our DFT code (216 atoms): 291 s on one H100.", "DD-r²SCAN in our DFT code: both charges' relaxations, the points of both curves, and the searches for lower electronic states (216 atoms): 900 s on one H100.", "DD-r²SCAN relaxation of the perfect supercell, and band edges in the primitive cell, in our DFT code (216 atoms): 14 s on one H200.", "HISS in our DFT code: both charges' relaxations, the points of both curves, and the searches for lower electronic states (216 atoms): 667 s on one H100.", "HISS relaxation of the perfect supercell, and band edges in the primitive cell, in our DFT code (216 atoms): 26 s on one H100.", "r²SCAN in our DFT code: both charges' relaxations, the points of both curves, and the searches for lower electronic states (216 atoms): 3,489 s on 32 vCPUs (Intel Xeon 6975P-C).", "r²SCAN relaxation of the perfect supercell, and band edges in the primitive cell, in our DFT code (216 atoms): 47 s on 32 vCPUs (Intel Xeon)."]}